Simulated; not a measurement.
{"fragment": "CCHCHCC", "formula": "C5H2", "face": "Rh(100)", "about": "Part of a network of reactions for the thermal atomic layer deposition of Rh on itself. The slab was cut from the crystal at rev-vdW-DF2's lattice (a = 3.811 Å), and is 7.6 Å thick, with its lowest 60% of atoms held. In rev-vdW-DF2 its surface energy is 14% above that of the lowest face that was tried, (111). In rev-vdW-DF2's tests of this slab with Cl, CO and an adatom, a finer k-mesh than the energies' moved an energy of adsorption by up to 0.01 eV (0.6%), a wider cell (where the site was the same) by 0.007 eV (0.4%), and more held layers by 0.02 eV (1.1%), where the percentages are of those energies' mean size.", "method": "Plane-wave PAW DFT. rev-vdW-DF2 made the structures and vibrations, from starts that learned potentials proposed, and r²SCAN+rVV10, optB88-vdW and RPBE are single points on those structures. optB88-vdW is close kin to rev-vdW-DF2, so their agreement shows little, and RPBE has no dispersion, so it binds large fragments too weakly. A star marks what is adsorbed. Each fragment is alone in its cell on a clean face, where a film that grows is crowded and rough. Energies are electronic, with no zero-point energy unless they say so. The slab is Rh80, with its lowest 48 atoms held, in a cell of 1.16 nm² by 25 Å, with a dipole correction. Its k-mesh is 2×2 shifted for structures and 3×3 for energies, which are extrapolated from a Gaussian smearing of 0.2 eV. Each energy had a search for lower electronic states. rev-vdW-DF2's also tested for a magnet, and the other methods have spin only where it found one. Free molecules and solids were relaxed in rev-vdW-DF2 too, in cells and meshes of their own, and each method has one cutoff for them and the slab. Atoms count as bonded within 1.22 times the sum of their covalent radii plus 0.1 Å, and hollows of different stacking aren't told apart. Wavenumbers are with the slab held still, so by the reduced mass the stretch of a bond to one of its atoms is too low, by up to about half where that atom is much the lighter.", "search": "The learned potential PET-MAD relaxed 112 starts, which were made by docking it at random sites. It then tried 96 changes to the lowest. Another learned potential relaxed 144 more starts. DFT relaxed 5 of the proposed structures.", "known_errors": ["Against 9 binding energies of H, O and small molecules on Ru, Rh and Ir, derived from measurements, the mean absolute error was 0.33 eV (29% of the mean size) in rev-vdW-DF2, 0.49 (43%) in r²SCAN+rVV10, 0.33 (29%) in optB88-vdW and 0.29 (25%) in RPBE. In rev-vdW-DF2, all of them were too strong. RPBE's error is mostly that of NH₃ and two alkanes, which it binds too weakly or not at all. In rev-vdW-DF2, 7 differences between them of over 0.2 eV (0.61 on average) were 25% off, and 100% had the right sign. So rev-vdW-DF2 missed our pass mark (0.2 eV and 25%, with differences under 50% off and 85% right in sign). Trends between faces are barely tested. No measured case had a halogen, a precursor or a large ligand, or was on Mo or a compound.", "A random 75 early fragments were searched again, about three times as hard and from another seed. In rev-vdW-DF2 that found a state over 0.1 eV lower (3% of a mean formation energy) in 6 of them, by at most 0.8 eV. The larger ones among them had had about 50 to 65 starts on PET-MAD, where later ones have 112."], "first_starts_that_became_something_else_on_PET-MAD": {"CCHCCC* + H*": 4, "cyclo[C(C)CCHCH]*": 2, "cyclo[CCCCHCH]*": 2, "cyclo[CCH(CC)CH]*": 1, "others": 1}, "formation_energy_eV": {"reaction": "5 CH4(g) → CCHCHCC* + 9 H2(g)", "rev-vdW-DF2": 5.21, "r²SCAN+rVV10": 5.76, "optB88-vdW": 5.36, "RPBE": 6.85, "range": "1.64 eV, 28% of their mean size (0.55 eV without RPBE)", "signs": "agree"}, "in_rev-vdW-DF2": {"bonded": "C to 4 Rh (×2); C to 1 Rh", "bonds_to_the_slab_Å": {"C1–Rh(s)": [2.05, 2.16, 2.16, 2.31], "C2–Rh(s)": [2.02], "C7–Rh(s)": [2.13, 2.14, 2.14, 2.14]}, "own_bonds_Å": {"C1–C2": 1.36, "C2–C3": 1.41, "C3–H4": 1.09, "C3–C5": 1.39, "C5–H6": 1.09, "C5–C7": 1.45}, "bader_charge_e": -0.8, "bader_charges_e": {"C1": -0.32, "C2": -0.24, "C3": 0.06, "H4": 0.06, "C5": 0.0, "H6": 0.06, "C7": -0.42}, "work_function_eV": {"clean": 5.37, "with_it": 4.92}, "d_band_centre_of_the_bonded_atoms_when_clean_eV": -1.69, "largest_move_of_a_slab_atom_Å": 0.1, "wavenumbers_cm-1": "56 193 215 295 316 347 356 387 477 510 717 720 875 896 1042 1099 1313 1355 1530 3047 3074", "poses_and_their_eV_above_it_on_the_structures_mesh": [["C to 4 Rh (×2); C to 1 Rh", 0.0], ["C to 2 Rh (×2); C to 1 Rh (×2); C to 3 Rh", 0.0], ["C to 3 Rh; C to 2 Rh; C to 1 Rh (×2); C to 4 Rh", 0.07], ["C to 4 Rh; C to 2 Rh (×2)", 0.17]], "structure_Å": "C1 0.00 0.00 1.08; C2 -0.83 -0.81 1.77; C3 -1.50 -1.48 2.82; H4 -1.29 -1.25 3.86; C5 -2.45 -2.43 2.46; H6 -3.01 -2.97 3.23; C7 -2.71 -2.71 1.06; Rh(s) -1.43 -1.42 -0.05; Rh(s) -1.42 1.28 0.07; Rh(s) 1.28 -1.41 0.06; Rh(s) 1.28 1.28 0.10; Rh(s) -1.42 -4.09 0.06; Rh(s) -4.09 -1.42 0.06; Rh(s) -4.07 -4.06 0.09"}, "run_times": ["a search for a fragment's poses with the learned potential PET-MAD (87 atoms): 966 s on 16 vCPUs (Intel Xeon).", "relaxations with a learned potential, and not DFT (87 atoms): 19 s on one shared H100.", "rev-vdW-DF2 relaxation of a slab, 6 runs (80 to 87 atoms): 67 to 255 s each on 16 vCPUs (AMD EPYC, Intel Xeon).", "rev-vdW-DF2 single point on a slab, with a search for lower electronic states, 4 runs (80 to 87 atoms): 36 to 787 s each on 16 vCPUs (AMD EPYC, Intel Xeon).", "r²SCAN+rVV10 single point on a slab, with a search for lower electronic states, 2 runs (80 to 87 atoms): 157 to 508 s each on 16 vCPUs (AMD EPYC, Intel Xeon).", "optB88-vdW single point on a slab, with a search for lower electronic states, 2 runs (80 to 87 atoms): 63 to 129 s each on 16 vCPUs (AMD EPYC, Intel Xeon).", "RPBE single point on a slab, with a search for lower electronic states, 2 runs (80 to 87 atoms): 53 to 153 s each on 16 vCPUs (AMD EPYC, Intel Xeon).", "rev-vdW-DF2 force constants of an adsorbate by finite differences in the DFT code, 2 runs (87 atoms): 463 to 619 s each on 16 vCPUs (AMD EPYC)."]}